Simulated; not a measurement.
{"formula": "ZnInMoF6", "space_group": "P312", "property": "lattice thermal conductivity", "of": {"temperature_K": 600}, "method": {"name": "the phonons' Boltzmann equation with three-phonon, four-phonon and isotope scattering but none by spins, and wave-like tunnelling between branches, on forces from r²SCAN+U", "program": "The DFT code, phono3py 4.13 and FourPhonon 1.3, with our own scripts for the force constants", "known_error": "In our tests near 300 K, some in PBEsol, crystals that were too anharmonic for this method or had imaginary modes came out at 0.3 to 4 times the measured value."}, "notes": ["The crystal is taken as perfectly ordered, and any mixing of its elements on one kind of site, as in a solid solution, would usually lower the conductivity, and greatly if their masses differ widely.", "The forces are those of the ferromagnetic state that was calculated, at 0 K. Heat that the spins carry is left out, and so is their scattering of phonons. That scattering would lower the lattice's part, above all where the spins are disordered. In our test at 300 K, MnF₂, MnO and MnTe, and NiO and Fe₂O₃ with a U, came out at 0.7 to 1.4 times their measured conductivities, but Cr₂O₃ at 3.4 times.", "Wavevectors q are in the reciprocal axes of the conventional cell.", "The remaining notes are on the crystal's structure and ground state.", "The gap in r²SCAN+U may be too narrow, but a U on Mo or W can also open a gap in a crystal that is really a metal.", "r²SCAN+U can choose the wrong magnetic order, or give one to a crystal that really has none."], "caution": "Some of these results are doubtful; see the notes after them.", "structure": {"cell": {"a": 5.499, "c": 5.883}, "sites": [["Zn", "1a", 0, 0, 0], ["In", "1d", "1/3", "2/3", 0.5], ["Mo", "1e", "2/3", "1/3", 0], ["F", "6l", 0.3293, 0.0308, 0.1842]], "relaxed_in": "r²SCAN+U (U = 2.7 eV on Mo)", "starting_structure": "a calculated one from the Alexandria database"}, "values": {"conductivity_W_per_m_K": null}, "ground_state": {"method": "r²SCAN+U", "program": "dft", "energy_above_hull_meV_per_atom": 63, "magnetic_order": "ferromagnetic", "kind_of_order_is_decided_in_this_method": false}, "notes_on_the_results": {"notes": ["The conductivity isn't settled, since in displacements as large as thermal motion's at 600 K the cubic forces are 32.2% of the harmonic ones, and we trust force constants of the lattice at rest only up to 30%. The fitted force constants give no imaginary phonon.", "Its phonons' widths are on average 18.1% of their frequencies, counting none as over 100%, where we trust this perturbation theory only up to 8%. Without four-phonon scattering, whose calculated rates are unsure once they are so high, the mean width would be 7.2%. The solution itself came to 0.67 W/(m K), as a mean over directions. That and the figures below may be far off, and count as no values. In our tests, crystals that were too anharmonic mostly came out at 0.4 to 0.9 times their measured conductivities, but CuI at 4 times. The force constants were fitted to the forces in 158 randomly displaced supercells, with Born charges found by perturbation theory with PBEsol+U, on the crystal as relaxed in that, with a U of 4.38 eV on Mo.", "By direction, the solution came to 0.80 W/(m K) in the plane of a and b, and 0.40 along c.", "The heat capacity is 2.34 MJ/(m³ K). In displacements as large as classical thermal motion's, the cubic forces are 32% of the harmonic ones. The strongest bonds set that figure, which says little of a loosely held atom. Over all the modes, most of which carry little heat, the phonons' widths are on average 18.1% of their frequencies, and would be 7.2% without four-phonon scattering. Four-phonon collisions make 45% of the scattering of those that carry the heat.", "Half of the heat is carried by phonons below 71 cm⁻¹, and nine tenths below 240, in a spectrum that reaches 497. Half is carried by free paths of over 0.75 nm, in modes that hold 5.3% of the heat capacity. Half is carried by phonons that are faster than 1.5 km/s, and half by those that live longer than 0.42 ps. These medians follow whichever modes still carry the heat, so more scattering can raise them.", "By frequency, in steps of 50 cm⁻¹ from zero, the shares of the heat are 46, 17, 13, 11, 2, 1, 1, 1 and 5%, with 3% above 450. By branch, counted from the lowest at each wavevector, the first 6 carry 15, 21, 11, 1, 2 and 9%, and the other 21 together 41%.", "These are the 8 modes with the largest shares of the heat on this mesh of 1,089 wavevectors, each with its number of equivalent wavevectors, its frequency, speed and lifetime, and their joint share: branch 3 at q = (1/11, 0, 0), ×6, 25 cm⁻¹, 3.9 km/s, 2.7 ps, 4.0%; branch 1 at q = (1/11, 0, 1/9), ×12, 14 cm⁻¹, 1.8 km/s, 5.2 ps, 2.8%; branch 3 at q = (1/11, 0, 1/9), ×12, 30 cm⁻¹, 3.3 km/s, 1.2 ps, 2.4%; branch 2 at q = (1/11, 0, 1/9), ×12, 15 cm⁻¹, 1.6 km/s, 5.0 ps, 2.2%; branch 2 at q = (1/11, 0, 0), ×6, 12 cm⁻¹, 1.8 km/s, 5.4 ps, 1.7%; branch 2 at q = (1/11, 1/11, 0), ×6, 20 cm⁻¹, 1.8 km/s, 5.2 ps, 1.2%; branch 1 at q = (1/11, 0, 0), ×6, 9 cm⁻¹, 1.3 km/s, 6.2 ps, 1.1%; branch 2 at q = (2/11, 0, 1/9), ×12, 24 cm⁻¹, 1.7 km/s, 2.6 ps, 1.0%. The modes nearest Γ also stand for the longer waves that the mesh misses, so their shares, and those of the lowest frequencies, depend on the mesh. The four-phonon rates are sampled at random, so the lifetime and share of a mode that is scattered mostly that way can be far off.", "It would be 45% higher without four-phonon scattering, the same with one isotope of each element, and the same by relaxation times. Tunnelling between modes gives 61% of it, or 0.40 W/(m K), which is left out of the shares of the heat above. Our own correction for the longest sound waves, which phono3py's mesh samples poorly, gives 3% of the conductivity. In grains of 100 nm, whose walls scatter every phonon, it is 0.66 W/(m K), or 99% as much. That includes 0.40 W/(m K) of tunnelling, which was calculated again with the walls' scattering added to the modes' widths. Of the heat in those grains, tunnelling aside, half is carried below 74 cm⁻¹ and nine tenths below 245, and the lowest three branches carry 45%. With tunnelling, the conductivity within such a grain is 0.79 W/(m K) along a, 0.79 along b and 0.40 along c. Tunnelling isn't calculated again for the mean values without four-phonon scattering and with one isotope of each element, but is held at 0.40 W/(m K).", "By the fitted force constants, the lowest optical mode at Γ is 54 cm⁻¹, moving the atoms mostly along c, with 68% of its kinetic energy on In, 18% on F and 13% on Mo; and the lowest mode of the waves that double the cell, at L, is 30 cm⁻¹, with 54% of its kinetic energy on In, 17% on Zn, 16% on F and 13% on Mo. Under 40 cm⁻¹ the fit can be off by tens of cm⁻¹, and can hide a weak instability. A mode can be low because its atoms are heavy, so these shares needn't show which atom is held most loosely.", "At 600 K its phonons are strongly damped. Heat then also shifts their frequencies, which is left out, and can change the value by a third or more.", "A separate calculation of its harmonic spectrum, by frozen waves, found no imaginary mode at its own wavevectors.", "The remaining notes are on the crystal's structure and ground state.", "The lowest calculated mixture of competing phases rests on the fitted energy of Mo, with which that metal's compounds are usually off by 0.1 eV for each of its atoms, and seldom by over 0.3. Alloys and other metal-rich compounds of Mo are left out in r²SCAN+U, and one of them might lower the mixture.", "The magnetic order is undecided, since the lowest states are too close to rank with confidence.", "The gap depends on the order: in r²SCAN+U and on the same k-points, another state, with opposed spins and no net moment, has a gap that is 0.21 eV wider."]}, "run_times": {"this_property": ["Drawing of randomly displaced supercells: 1 s on 4 vCPUs (Intel Xeon).", "r²SCAN+U single point, 146 runs (spin-polarised): from 8 s (27 atoms, 12 k-points) to 27 s (27 atoms, 24 k-points) on 16 vCPUs, summing to 35 min.", "r²SCAN+U single point, 16 runs (27 atoms, spin-polarised): from 14 s to 76 s (both of those: 9 k-points) on 4 vCPUs, summing to 10 min.", "PBEsol+U single point (9 atoms, 81 k-points, spin-polarised): 5 s on 4 vCPUs (AMD EPYC).", "PBEsol+U relaxation (9 atoms, 81 k-points, spin-polarised, 7 steps): 61 s on 4 vCPUs (Intel Xeon).", "PBEsol+U relaxation (9 atoms, 7×7×7 k-mesh, spin-polarised, 2 steps): 10 s on 16 vCPUs (AMD EPYC).", "PBEsol+U single point with band energies, 3 runs (9 atoms, 7×7×7 k-mesh, spin-polarised): from 23 s to 77 s (both of those: bands at 27 k-points) on 4 vCPUs, summing to 2.1 min.", "PBEsol+U DFPT permittivity and Born charges with their ground state (9 atoms, 4×4×4 k-mesh, further k-points of its own for the field's response, spin-polarised): 23 s on 4 vCPUs (AMD EPYC).", "phono3py and FourPhonon, phonon Boltzmann transport with three-phonon scattering and randomly sampled four-phonon processes, after a fit of force constants to given forces (9 atoms, 1,089 three-phonon q-points): 4.2 min on 16 vCPUs (AMD EPYC).", "Together these used 11 vCPU-hours."]}}